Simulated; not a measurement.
{"formula": "CsSmCdSe3", "space_group": "Cmcm", "property": "the gap in a hybrid whose exact exchange follows the crystal's screening at every distance", "method": {"name": "a range-separated dielectric-dependent hybrid, starting from the crystal as relaxed in r²SCAN+rVV10", "program": "dft", "run_in": "DD-RSH-CAM", "in_general": "DD-RSH-CAM (Chen et al., 2018, Phys. Rev. Materials 2, 073803) has full exact exchange at short range, and at long range a share 1/ε∞, by r²SCAN. Elements beyond Ni bring spin–orbit coupling, except beside some lanthanides. Zero-point motion is omitted. On 37 semiconductors without O or Cu, at measured cells, its mean error was 0.16 eV, and plain HSE06's 0.22. Many oxides' gaps are 0.5 to 1 eV too wide. The DFT code gives the permittivity, the screening and the levels. Our own scripts fit the range, and find the band edges, taking levels between the k-mesh's points from a like hybrid of shorter range.", "caveats": ["Our PAW files hold the 4f electrons of Sm in the core, as those of a trivalent ion, so its 4f moments and levels are left out unless a method treats that shell by name."]}, "notes": ["The 4f electrons of Sm are held in the core, so this is the gap between the other bands, and any 4f level inside it is missed. The hybrid's stated error wasn't measured on such crystals.", "The DFT code can't include spin–orbit coupling with that core."], "values": {"band_gap_by_DD-RSH-CAM_in_eV": 3.63, "excess_of_the_least_direct_gap_over_the_band_gap_by_DD-RSH-CAM_in_eV": 0.07, "electronic_permittivity_by_r²SCAN": 5.16, "inverse_range_of_the_screening_in_Å⁻¹": 1.18}, "structure": {"cell": {"a": 4.306, "b": 15.795, "c": 11.225}, "sites": [["Cs", "4c", 0, 0.2572, 0.25], ["Sm", "4a", 0, 0, 0], ["Cd", "4c", 0, 0.5419, 0.25], ["Se", "4c", 0, 0.9399, 0.25], ["Se", "8f", 0, 0.3771, 0.5483]], "relaxed_in": "r²SCAN+rVV10", "starting_structure": "a measured one from the Crystallography Open Database"}, "notes_on_the_results": {"notes": ["The DFT code calculated the crystal as relaxed in r²SCAN+rVV10, with no atom moved, and made its orbitals self-consistent in the dielectric-dependent hybrid DD-RSH-CAM. Here its share of exact exchange falls from 100% at short range to 19.4% at long range, and the rest is PBE's. The share is half way down when two electrons are 0.40 Å apart.", "The share at long range is the inverse of the electronic permittivity, which by perturbation theory in r²SCAN is 5.16, the mean of the principal values 4.21, 5.61 and 5.66.", "The inverse range, μ = 1.18 Å⁻¹, is fitted to the screening, as calculated at 1564 wavevectors in the random-phase approximation on r²SCAN's bands.", "Band gap in DD-RSH-CAM, without spin–orbit coupling: 3.63 eV, indirect, from Γ to the zone-boundary point k = (0, 1, 0). The least direct gap is 3.71 eV, at Γ. Here k is in the reciprocal axes of the conventional cell."]}, "run_times": {"this_calculation": ["r²SCAN DFPT permittivity and Born charges with their ground state (12 atoms, 40 k-points, 80-point k-mesh for the field's response in a reduced basis): 2.4 min on 16 vCPUs (AMD EPYC).", "RPA@r²SCAN dielectric matrix at one q-point with its ground state (12 atoms, 3 k-points, 1,592 empty bands, 150 eV screening cutoff): 41 s on 16 vCPUs (AMD EPYC).", "DD-RSH-CAM single point (12 atoms, 24 k-points): 1.9 min on 16 vCPUs (Intel Xeon).", "DD-RSH-CAM's screened stand-in single point with band energies (12 atoms, 24 k-points, bands at 3 k-points): 2.4 min on 16 vCPUs (AMD EPYC).", "Together these used 2.0 vCPU-hours."]}}